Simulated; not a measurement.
{"formula": "Rb2Ag2ZrSeS3", "space_group": "P1", "property": "refractive index and optical absorption", "method": {"name": "r²SCAN+rVV10 by independent particles, moved to HSE06's gap, without excitons, local fields, phonons or spin–orbit coupling", "program": "dft", "known_error": "In our tests on 54 crystals with direct gaps over 1.2 eV, it missed the refractive index measured below the gap by 3% on average, while Abbe numbers were about a quarter too high, and absorption near the edge was often only half the measured."}, "notes": ["The onsets share the error of HSE06's gap. In our tests on nine compounds of Cu with an early transition metal, HSE06 was usually too wide, by 0.3 eV on average, and in two such oxides of Ag it was within 0.25.", "The remaining notes are on the crystal's structure and ground state.", "r²SCAN+rVV10 puts Cu's and Ag's filled d levels too high, so such a compound's gap is typically 0.6 to 1.1 eV too narrow, and can close."], "values": {"refractive_index_at_long_wavelengths": 2.22, "electronic_permittivity": 4.91, "refractive_index_at_589_nm": 2.34, "refractive_index_at_589_nm_by_polarisation": {"at 14° from c": 2.29, "at 20° from a": 2.36, "at 26° from b": 2.37}, "birefringence_at_long_wavelengths": 0.064, "birefringence_at_589_nm": 0.075, "abbe_number": 13, "onset_of_direct_absorption_at_1_per_μm_eV": 3.33, "onset_above_band_gap_eV": 0.48, "onset_of_direct_absorption_at_10_per_μm_eV": 3.71, "direct_absorption_at_589_nm_per_μm": 0, "efficiency_of_an_ideal_solar_cell_0.5_μm_thick_by_direct_absorption_percent": 1.7}, "structure": {"cell": {"a": 6.058, "b": 6.074, "c": 7.381, "alpha": 65.92, "beta": 89.3, "gamma": 89.38}, "sites": [["Rb", "1a", 0, 0, 0], ["Rb", "1a", 0.4627, 0.5053, 0.0013], ["Ag", "1a", 0.2332, 0.4906, 0.5097], ["Ag", "1a", 0.7471, 1.0002, 0.5107], ["Zr", "1a", 0.7346, 0.5005, 0.5076], ["Se", "1a", 0.4952, 0.8548, 0.285], ["S", "1a", 0.5081, 0.1665, 0.7199], ["S", "1a", 0.9596, 0.617, 0.7233], ["S", "1a", 0.9651, 0.3786, 0.2937]], "relaxed_in": "r²SCAN+rVV10", "starting_structure": "a calculated one from the Open Quantum Materials Database"}, "ground_state": {"method": "r²SCAN+rVV10", "program": "dft", "energy_above_hull_meV_per_atom": 39, "magnetic_order": "none"}, "notes_on_the_results": {"notes": ["Every transition is moved up by 0.65 eV, which makes the least direct gap 3.30 eV, as in HSE06. The band gap in HSE06 is 2.85 eV, and without phonons nothing is absorbed between the two.", "The transition across r²SCAN+rVV10's least direct gap, at Γ, is allowed: its Kane energy 2|p|²/m is 1.24 eV, as a mean over polarisations.", "Some polarisation reaches 1 per μm at 3.30 eV, and at 3.58 eV all of them do, a spread of 0.28 eV. The first polarisation lies perpendicular to the ab plane and the last at 15° from a, 87° apart.", "Up to 10 eV, the mean ε₂, smoothed by 0.1 eV, has peaks of 7.5 at 4.5 eV and 5.0 at 8.3 eV.", "Sunlight (AM1.5G) offers 2.7 mA/cm² above the band gap of 2.85 eV, of which a film 500 nm thick on a mirror, with no reflection at its front, absorbs 0.7 by direct transitions. With only the radiative loss of a perfect absorber with that gap, a film's efficiency would be 1.7%. With so indirect a gap a real film also absorbs with a phonon's help, as silicon does, and could be far more efficient."]}, "run_times": {"this_property": ["HSE06 single point with band energies (9 atoms, 48 k-points, bands at 4 k-points): 32 s on 16 vCPUs (Intel Xeon).", "r²SCAN+rVV10 single point with independent-particle optics (9 atoms, 72 k-points, 101 bands, k·p interpolation between the k-points): 92 s on 4 vCPUs (Intel Xeon).", "r²SCAN+rVV10 single point with independent-particle optics (9 atoms, 72 k-points, 1 k-point for the optics, 25 empty bands): 88 s on 4 vCPUs (Intel Xeon).", "Together these used 21 vCPU-minutes."]}}